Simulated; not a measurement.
{"formula": "C14H24N6Rb2", "space_group": "P-1", "property": "effective masses", "method": {"name": "r²SCAN+rVV10 without spin–orbit coupling or phonons, as the bare bands' conductivity masses, averaged over each edge's carriers at 300 K", "program": "The DFT code and BoltzTraP2 26.3.1"}, "notes": ["A carrier's mass is the harmonic mean over directions.", "The distance to the next band is the least at one k-point, among the states within 0.1 eV of the edge.", "Values are capped at 50 mₑ. A heavier mass is only rough, and the interpolation's noise can make it far too light.", "Coordinates of k are in the reciprocal axes of the conventional cell."], "caution": "Some of these results are doubtful; see the notes after them.", "values": {"electron_mass_mₑ": 9.8, "electron_masses_by_direction_mₑ": {"at 5° from c": 4.1, "at 8° from a": 26, "at 7° from the normal to the ac plane": 45}, "electron_mass_within_layers_mₑ": 30, "electron_density_of_states_mass_mₑ": 13, "effective_density_of_conduction_states_at_300_K_per_cm3": 1.2e+21, "conduction_bottom_at": "near k = (0.19, 0.1, 0.09)", "distance_to_the_next_conduction_band_eV": 0.4, "hole_mass_mₑ": 2.4, "hole_masses_by_direction_mₑ": {"at 12° from the normal to the ab plane": 1.1, "at 8° from a": 3.3, "normal to the ac plane": "over 50"}, "hole_mass_within_layers_mₑ": 5.7, "hole_density_of_states_mass_mₑ": 3.8, "effective_density_of_valence_states_at_300_K_per_cm3": 1.9e+20, "valence_top_at": "zone-boundary point k = (0, 0, 0.5)", "distance_to_the_next_valence_band_eV": 2.86}, "structure": {"cell": {"a": 6.09, "b": 7.524, "c": 9.383, "alpha": 97.3, "beta": 98.8, "gamma": 104.29}, "sites": [["Rb", "2i", 0.0435, 0.2368, 0.0239], ["C", "2i", 0.1657, 0.5042, 0.7341], ["C", "2i", 0.1897, 0.9862, 0.3473], ["C", "2i", 0.2515, 0.4164, 0.6242], ["C", "2i", 0.3951, 0.1124, 0.3034], ["C", "2i", 0.4406, 0.5975, 0.1852], ["C", "2i", 0.4556, 0.4863, 0.9253], ["C", "2i", 0.4624, 0.3705, 0.6694], ["N", "2i", 0.0323, -0.002, 0.7298], ["N", "2i", 0.2546, 0.544, 0.8768], ["N", "2i", 0.4112, 0.0558, 0.1503], ["H", "2i", 0.0077, 0.5463, 0.7024], ["H", "2i", 0.0639, 0.8803, 0.6813], ["H", "2i", 0.1603, 0.105, 0.7129], ["H", "2i", 0.1693, 0.3962, 0.5105], ["H", "2i", 0.2082, 0.018, 0.4668], ["H", "2i", 0.1926, 0.8409, 0.3212], ["H", "2i", 0.2786, 0.6296, 0.1509], ["H", "2i", 0.3813, 0.2559, 0.3169], ["H", "2i", 0.4709, 0.9404, 0.1432], ["H", "2i", 0.4485, 0.8848, 0.6191], ["H", "2i", 0.4516, 0.6858, 0.4115], ["H", "2i", 0.4661, 0.8418, 0.8771]], "relaxed_in": "r²SCAN+rVV10", "starting_structure": "a measured one from the Crystallography Open Database"}, "ground_state": {"method": "r²SCAN+rVV10", "program": "dft", "energy_above_hull_meV_per_atom": 134, "magnetic_order": "none"}, "notes_on_the_results": {"notes": ["Holes, whose edge lies at the zone-boundary point k = (0, 0, 0.5): 1.09 mₑ at 12° from the normal to the ab plane, 3.30 at 8° from a and 72 normal to the ac plane, with a harmonic mean of 2.43. Within the layers the mass runs from 3.17 mₑ at 4° from a to 26.3 at 11° from the normal to the ac plane, with a harmonic mean of 5.66. Their density-of-states mass, with all bands and valleys, is 3.82 mₑ. At the edge's own wavevector, the next band lies 3.01 eV lower. Among the states within 0.1 eV of the edge, that vertical distance falls to about 2.86 eV.", "The gap of these bands, 0.76 eV, is well under HSE06's with spin–orbit coupling, 1.36, so their edges may be other states than the real ones, or have other shapes.", "The remaining notes are on the crystal's structure and ground state.", "Its volume ends 5% smaller than in the measured structure from which it began. The calculation leaves out thermal and zero-point expansion.", "At its size, the gap in r²SCAN+rVV10 is typically 20 to 40% too narrow, by our tests, and can be under half the real one."], "on_the_method": {"known_error": "We have no test on bands as narrow as its electrons', whose masses depend strongly on the functional, and whose real carriers often hop as small polarons."}}, "run_times": {"this_property": ["r²SCAN+rVV10 single point with band energies, 6 runs (46 atoms, 60 k-points): from 9 s (bands at 1 k-point) to 33 s (bands at 311 k-points) on 16 vCPUs (AMD EPYC), summing to 2.4 min.", "BoltzTraP2, band interpolation and Boltzmann transport (46 atoms, 3 bands, 605 irreducible k-points): 5 s on 4 vCPUs (Intel Xeon).", "Together these used 38 vCPU-minutes."]}}